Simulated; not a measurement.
{"formula": "Sc5Ni", "space_group": "C2/m", "property": "a calculation that gave no result", "of": {"calculation": "magnetocrystalline anisotropy", "settings": {"functional": "r2SCAN", "self-consistent": false}}, "method": {"name": "magnetocrystalline anisotropy, for the crystal as relaxed in r²SCAN", "program": "dft"}, "notes": ["The remaining notes are on the crystal's structure and ground state.", "r²SCAN can give a metal moments that are too large, or that the real one lacks, and can choose the wrong order."], "structure": {"cell": {"a": 11.075, "b": 3.31, "c": 7.71, "beta": 112.11}, "sites": [["Sc", "2a", 0, 0, 0], ["Sc", "4i", 0.3305, 0, 0.2089], ["Sc", "4i", 0.3668, 0, 0.6269], ["Ni", "2c", 0, 0, 0.5]], "relaxed_in": "r²SCAN", "starting_structure": "a calculated one from the Alexandria database"}, "ground_state": {"method": "r²SCAN", "program": "dft", "energy_above_hull_meV_per_atom": 65, "magnetic_order": "ferromagnetic"}, "notes_on_the_results": {"notes": ["The anisotropy is not settled, since the spins' response to spin–orbit coupling could not be solved."]}, "run_times": {"this_calculation": ["r²SCAN single point with force-theorem magnetic anisotropy, stopped by an error (6 atoms, 288 k-points, spin-polarised): 51 s on 16 vCPUs (AMD EPYC)."]}}